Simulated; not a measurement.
{"formula": "LiNb3O8", "space_group": "P2_1/c", "property": "relaxed structure and ground state", "method": {"name": "revPBE", "program": "dft", "in_general": "The crystal is relaxed with density functional theory in a plane-wave PAW code, using revPBE, a GGA functional, with spin. DFT starts from a learned potential's guess (PET-MAD or PET-OMat) where that lies near the starting structure, and from the starting structure too where the guess goes far. A few collinear magnetic orders are tried wherever a moment survives, and the relaxation keeps the starting symmetry unless such an order lowers it. All this is at 0 K, for perfectly ordered crystals, without zero-point energy, spin–orbit coupling, a Hubbard U or long-range dispersion forces."}, "values": {"volume_Å3_per_atom": 12.22, "density_g_per_cm3": 4.69, "formation_energy_eV_per_atom": -2.483, "band_gap_eV": 3.21, "least_direct_gap_eV": 3.26, "magnetic_order": "none"}, "structure": {"cell": {"a": 7.666, "b": 5.098, "c": 15.66, "beta": 106.64}, "sites": [["Li", "4e", 0.2243, 0.2402, 0.0733], ["Nb", "4e", 0.0181, 0.7346, 0.1659], ["Nb", "4e", 0.2533, 0.7384, 0.4251], ["Nb", "4e", 0.4934, 0.2258, 0.3316], ["O", "4e", -0.0069, 0.0523, 0.0991], ["O", "4e", 0.0797, 0.5879, 0.781], ["O", "4e", 0.1463, 0.0572, 0.4475], ["O", "4e", 0.2333, 0.6021, 0.1543], ["O", "4e", 0.2886, 0.0846, 0.8461], ["O", "4e", 0.3493, 0.608, 0.5375], ["O", "4e", 0.4182, 0.0641, 0.221], ["O", "4e", 0.4577, 0.579, 0.8984]], "relaxed_in": "revPBE", "starting_structure": "a measured one from the Crystallography Open Database", "before_relaxation": {"space_group": "P2_1/c", "cell": {"a": 7.457, "b": 5.033, "c": 15.262, "beta": 107.34}, "sites": [["Li", "4e", 0.2403, 0.2327, 0.0799], ["Nb", "4e", 0.0167, 0.7424, 0.1646], ["Nb", "4e", 0.2508, 0.7451, 0.4249], ["Nb", "4e", 0.4917, 0.2304, 0.3315], ["O", "4e", 0.0005, 0.0598, 0.0989], ["O", "4e", 0.0852, 0.5886, 0.7843], ["O", "4e", 0.1472, 0.0613, 0.4515], ["O", "4e", 0.2354, 0.6, 0.1558], ["O", "4e", 0.2775, 0.0855, 0.8449], ["O", "4e", 0.3551, 0.6077, 0.5389], ["O", "4e", 0.4154, 0.0674, 0.2183], ["O", "4e", 0.4625, 0.5796, 0.8994]]}}, "measured": ["Measured at an unlisted temperature: a = 7.457 Å, b = 5.033 Å, c = 15.262 Å and β = 107.34° (Acta Chemica Scandinavica, 1971; COD 9015591). The relaxed volume is 7.2% larger. In the measured cell, the relaxed fractional coordinates put every atom within 0.14 Å of its measured place."], "notes_on_the_results": {"notes": ["Relaxed LiNb₃O₈: space group P2_1/c, 48 atoms in the primitive cell, 12.22 Å³ per atom, 4.69 g/cm³", "Neighbours: Li has 6 O (4 at 2.15 to 2.23 and 2 at 2.52 to 2.53 Å) [LiO₆ octahedron, uneven bonds, angles 72 to 111°]. Nb1 and Nb2 have 6 O (5 at 1.83 to 2.12 and 1 at 2.43 to 2.48 Å) [NbO₆ octahedron, uneven bonds, angles 72 to 106°]. Nb3 has 6 O at 1.85 to 2.23 Å [NbO₆ octahedron, uneven bonds, angles 76 to 107°]. O1 and O3 have 2 Nb at 1.90 to 2.07 Å and 1 Li at 2.15 Å. O2 and O5 have 3 Nb (2 at 1.91 to 2.12 and 1 at 2.43 to 2.48 Å, the nearest two 135 to 136° apart). O4 and O6 have 2 Nb (1 at 1.83 to 1.84 and 1 at 2.14 to 2.23 Å) and 1 Li at 2.17 to 2.23 Å. O7 has 2 Nb at 1.85 and 2.11 Å (133° apart) and 1 Li at 2.53 Å. O8 has 2 Nb at 1.94 and 1.97 Å (138° apart) and 1 Li at 2.52 Å. The shortest Nb–Nb distance is 3.33 Å and Li–Nb 3.34 Å.", "Formation energy: −2.483 eV per atom, from bcc Li (space group Im-3m), bcc Nb (space group Im-3m) and O₂ molecules.", "Magnetism: no moments survive from a start with parallel spins.", "Band gap (revPBE): 3.21 eV, indirect, from the zone-boundary point k = (0.5, 0, 0) to a point near k = (0, 0.31, 0). The least direct gap is 3.26 eV, at Γ. Here k is in the reciprocal axes of the conventional cell."]}, "run_times": {"this_calculation": ["The learned potential PET-MAD, first guess at the structure, which DFT may not use (48 atoms): 13 s on 4 vCPUs (Intel Xeon).", "revPBE single point, 2 runs (48 atoms): 8 s (18 k-points, spin-polarised) and 32 s (72 k-points) on 16 vCPUs.", "revPBE relaxation (48 atoms, 18 k-points, 12 steps): 31 s on 16 vCPUs (Intel Xeon).", "revPBE single point with band energies, 3 runs (48 atoms, 18 k-points): from 13 s (bands at 41 k-points) to 25 s (bands at 31 k-points) on 16 vCPUs, summing to 52 s.", "Together these used 34 vCPU-minutes."]}}